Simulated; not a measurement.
{"formula": "C12H38CuN16O12", "space_group": "P-1", "property": "magnetic ground state among collinear orders", "method": {"name": "r²SCAN+rVV10", "program": "dft", "known_error": "On insulators without a U in our tests, it told rightly whether a magnet has a net moment or is an antiferromagnet in 124 of 135, missed measured ordered moments by 0.4 μB on average, and gave an order to 9 of 22 that really have none. Its competing phases and elements may have used any of our builds. Put on one zero, their energies agreed within 0.13 meV per atom in nine of ten, but about one magnetic run in fifty ended in another state."}, "notes": ["The moments are spins alone, and a site's is that within a sphere whose radius is about 0.4 of its atom's shortest bond.", "A label such as N2 counts that element's sites, in the structure's order.", "Without a U, the gap in r²SCAN+rVV10 of a compound with moments on an open d shell can be several times too narrow."], "caution": "Some of these results are doubtful; see the notes after them.", "values": {"magnetic_order": "ferromagnetic", "kind_of_order_is_decided_in_this_method": false, "net_moment_μB_per_formula_unit": 1.0, "magnetisation_T": 0.018, "site_moments_μB": {"Cu": 0.59, "N2": 0.06, "N3": 0.05}}, "structure": {"cell": {"a": 7.567, "b": 8.659, "c": 10.638, "alpha": 91.29, "beta": 104.34, "gamma": 105.17}, "sites": [["Cu", "1a", 0, 0, 0], ["C", "2i", 0.0717, 0.46, 0.5336], ["C", "2i", 0.1652, 0.4971, 0.2323], ["C", "2i", 0.2222, 0.843, 0.907], ["C", "2i", 0.2572, 0.3826, 0.9406], ["C", "2i", 0.2967, 0.8642, 0.0512], ["C", "2i", 0.4448, 0.046, 0.5257], ["O", "2i", 0.0077, 0.1147, 0.2653], ["O", "2i", 0.2334, 0.0698, 0.6315], ["O", "2i", 0.2578, 0.9486, 0.2434], ["O", "2i", 0.2667, 0.3775, 0.2588], ["O", "2i", 0.3132, 0.2741, 0.032], ["O", "2i", 0.3651, 0.4614, 0.6383], ["N", "2i", 0.0162, 0.3029, 0.5493], ["N", "2i", 0.0781, 0.9018, 0.8652], ["N", "2i", 0.1877, 0.9141, 0.1104], ["N", "2i", 0.2439, 0.5525, 0.5764], ["N", "2i", 0.2988, 0.768, 0.832], ["N", "2i", 0.3197, 0.9646, 0.5811], ["N", "2i", 0.4601, 0.8332, 0.1101], ["N", "2i", 0.4791, 0.2038, 0.5118], ["H", "2i", 0.0301, 0.4583, 0.2574], ["H", "2i", 0.1155, 0.7655, 0.4995], ["H", "2i", 0.1028, 0.3586, 0.9119], ["H", "2i", 0.1164, 0.2441, 0.5789], ["H", "2i", 0.1348, -0.0049, 0.6666], ["H", "2i", 0.1682, 1.0042, 0.2665], ["H", "2i", 0.1786, 0.2787, 0.2789], ["H", "2i", 0.1374, 0.5161, 0.1288], ["H", "2i", 0.2493, 0.6102, 0.2896], ["H", "2i", 0.2659, 0.7761, 0.7344], ["H", "2i", 0.3043, 0.3648, 0.8537], ["H", "2i", 0.2941, 0.3065, 0.1163], ["H", "2i", 0.3224, 0.5073, 0.9819], ["H", "2i", 0.4201, 0.7379, 0.8714], ["H", "2i", 0.4136, 0.2702, 0.5537], ["H", "2i", 0.4101, 0.7373, 0.5227], ["H", "2i", 0.4924, 0.5378, 0.6636], ["H", "2i", 0.452, 0.1855, 0.9432], ["H", "2i", 0.5186, 0.867, 0.2066]], "relaxed_in": "r²SCAN+rVV10", "starting_structure": "a measured one from the Crystallography Open Database"}, "ground_state": {"method": "r²SCAN+rVV10", "program": "dft", "energy_above_hull_meV_per_atom": 314}, "notes_on_the_results": {"notes": ["The magnetic order is undecided, since the lowest states are too close to rank with confidence. One of them has opposed spins and no net moment, and the values are for another. The spins lie 7.6 Å or more apart and hardly couple, so they would be paramagnetic at all but the lowest temperatures.", "This is the lowest state found from nine collinear starts. With the full k-points, and relaxed only where that promised a gain, the best other state, in which the share of Cu–Cu pairs that are opposed is none at 7.57 Å, none at 8.66 Å and all at 10.64 Å, lies within 0.1 meV per Cu of it."]}}